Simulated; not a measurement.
{"formula": "Lu2Mo4O15", "space_group": "P2_1/c", "property": "electric field gradients and quadrupole couplings", "method": {"name": "r²SCAN", "program": "dft", "known_error": "In our tests on 74 crystals, 83 quadrupole couplings of various elements lay typically 10% from the measured ones, and within 25% four times in five, though small ones can be far off."}, "notes": ["The gradients are for atoms at rest. Vzz is the tensor's principal value of largest size. A coupling is the size of eQVzz/h, for the isotope's tabulated quadrupole moment Q (Stone, IAEA, INDC(NDS)-0833, 2021). A site's number counts its element's sites in the structure's order.", "Spin–orbit coupling is left out, which can move the gradients at and beside Lu. In our tests it moved some heavy elements' by next to nothing, and Bi's in Bi₂Se₃ by over half.", "The remaining notes are on the crystal's structure and ground state.", "In a wide-gap oxide of Ti, V, Nb, Ta, Mo or W, the gap in r²SCAN is typically 0 to 15% below the measured edge of absorption, by our tests."], "caution": "Some of these results are doubtful; see the notes after them.", "values": {"sites": {"Lu": {"Vzz_1e21_V_per_m2": 8.72, "asymmetry": 0.55, "isotope": "175Lu", "quadrupole_coupling_size_MHz": 736, "highest_NQR_line_MHz": 153}, "Mo1": {"Vzz_1e21_V_per_m2": 6.12, "asymmetry": 0.46, "isotope": "95Mo", "quadrupole_coupling_size_MHz": 3.26, "highest_NQR_line_MHz": 0.941}, "Mo2": {"Vzz_1e21_V_per_m2": 2.25, "asymmetry": 0.18, "isotope": "95Mo", "quadrupole_coupling_size_MHz": 1.2, "highest_NQR_line_MHz": 0.357}, "O1": {"Vzz_1e21_V_per_m2": 6.98, "asymmetry": 0.35, "Vzz_axis": "towards a neighbouring Mo", "isotope": "17O", "quadrupole_coupling_size_MHz": 4.32, "highest_NQR_line_MHz": 1.27}, "O2": {"Vzz_1e21_V_per_m2": -2.5, "asymmetry": 0.92, "Vzz_axis": "at 88° to its shortest bond (to Mo)", "isotope": "17O", "quadrupole_coupling_size_MHz": 1.55, "highest_NQR_line_MHz": 0.415}, "O3": {"Vzz_1e21_V_per_m2": -3.04, "asymmetry": 0.85, "Vzz_axis": "at 83° to its shortest bond (to Mo)", "isotope": "17O", "quadrupole_coupling_size_MHz": 1.88, "highest_NQR_line_MHz": 0.51}, "O4": {"Vzz_1e21_V_per_m2": 3.26, "asymmetry": 0.53, "Vzz_axis": "towards a neighbouring Mo", "isotope": "17O", "quadrupole_coupling_size_MHz": 2.02, "highest_NQR_line_MHz": 0.577}, "O5": {"Vzz_1e21_V_per_m2": 2.48, "asymmetry": 0.52, "Vzz_axis": "towards a neighbouring Mo", "isotope": "17O", "quadrupole_coupling_size_MHz": 1.53, "highest_NQR_line_MHz": 0.439}, "O6": {"Vzz_1e21_V_per_m2": -2.5, "asymmetry": 0.27, "Vzz_axis": "at 85° to its shortest bond (to Mo)", "isotope": "17O", "quadrupole_coupling_size_MHz": 1.55, "highest_NQR_line_MHz": 0.458}, "O7": {"Vzz_1e21_V_per_m2": 2.54, "asymmetry": 0.15, "Vzz_axis": "towards a neighbouring Mo", "isotope": "17O", "quadrupole_coupling_size_MHz": 1.57, "highest_NQR_line_MHz": 0.47}, "O8": {"Vzz_1e21_V_per_m2": 2.73, "asymmetry": 0.24, "Vzz_axis": "towards a neighbouring Mo", "isotope": "17O", "quadrupole_coupling_size_MHz": 1.69, "highest_NQR_line_MHz": 0.5}}}, "structure": {"cell": {"a": 6.743, "b": 9.487, "c": 10.467, "beta": 105}, "sites": [["Lu", "4e", 0.2894, 0.0225, 0.7249], ["Mo", "4e", 0.1196, 0.0969, 0.1568], ["Mo", "4e", 0.4211, 0.7432, 0.9902], ["O", "2a", 0, 0, 0], ["O", "4e", 0.0493, 0.0295, 0.2944], ["O", "4e", 0.1125, 0.2198, 0.6472], ["O", "4e", 0.256, 0.6353, 0.3825], ["O", "4e", 0.2808, 0.6524, 0.0845], ["O", "4e", 0.3793, 0.0559, 0.1835], ["O", "4e", 0.3779, 0.1657, 0.8993], ["O", "4e", 0.475, 0.1242, 0.603]], "relaxed_in": "r²SCAN", "starting_structure": "a calculated one from the Materials Project"}, "ground_state": {"method": "r²SCAN", "program": "dft", "energy_above_hull_meV_per_atom": 0, "magnetic_order": "none"}, "notes_on_the_results": {"notes": ["By Löwdin's projections, O1's p orbital along the axis of Vzz holds 1.51 electrons, and the two across it 1.70 each on average; O3's p orbital along the axis of Vzz holds 1.64 electrons, and the two across it 1.56 each on average; O4's p orbital along the axis of Vzz holds 1.55 electrons, and the two across it 1.67 each on average. These counts move charge from anions to cations, so they compare only between sites with like neighbours, and to about 0.03 electron. In our tests an imbalance of under 0.2 electron followed the gradient poorly.", "Where the asymmetry is near 1, Vzz's sign and axis say little."]}, "run_times": {"this_property": ["r²SCAN single point with electric field gradients (42 atoms, 60 k-points): 31 s on 16 vCPUs (AMD EPYC).", "r²SCAN single point (42 atoms, 60 k-points): 44 s on 16 vCPUs (AMD EPYC).", "Together these used 20 vCPU-minutes."]}}